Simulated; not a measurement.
{"material": "amorphous Si₇₁P₁₅Zr₁₄ oxide", "nominal_atomic_percent": {"O": 67.48, "P": 4.88, "Si": 23.09, "Zr": 4.55}, "how_its_cells_were_made": "The learned potential PET-MAD-S 1.6 cooled 6 melts of about 100 atoms (starting temperature 4400 to 4500 K) at 96 to 99 K/ps, with its pressure corrected to DFT's, to 45% of their starting temperature, and then to 300 K in a few ps. VASP, in r²SCAN+rVV10 without spin, then relaxed each glass's atoms and volume at 0 K. Springs kept the hot anions from pairing. So fast a quench leaves more disorder than a real glass has, and the composition may really crystallise or unmix.", "cell": "Number 3 of 6. One cell's values scatter about the glass's.", "atoms_in_the_cell": {"O": 66, "P": 4, "Si": 23, "Zr": 5}, "structure": {"method": "A learned potential's quench, last relaxed in r²SCAN+rVV10 by our DFT code.", "cubic_cell_side_angstrom": 11.321, "positions_angstrom": {"O": [[6.89, 10.84, 9.54], [4.43, 9.81, 3.09], [4.11, 7.12, 6.86], [8.37, 4.18, 3.52], [0.17, 7.21, 1.23], [10.91, 6.5, 5.4], [0.74, 8.09, 3.86], [8.12, 9.75, 7.45], [9.45, 4.77, 6.69], [7.05, 3.61, 8.55], [3.12, 3.4, 6.62], [0.12, 4.75, 1.9], [4.37, 2.84, 8.83], [2.73, 9.96, 7.64], [8.3, 3.85, 10.89], [9.28, 7.44, 7.2], [1.26, 4.26, 10.95], [5.1, 8.33, 10.23], [7.24, 0.8, 7.13], [7.49, 2.01, 4.65], [0.84, 1.91, 1.51], [8.37, 6.45, 4.88], [0.78, 9.55, 9.07], [10.54, 4.53, 9.4], [7.0, 6.27, 2.66], [4.55, 5.5, 4.58], [8.39, 1.64, 9.66], [3.62, 2.99, 11.31], [2.61, 9.01, 1.48], [6.82, 10.46, 3.41], [6.03, 8.55, 4.93], [5.65, 0.19, 5.21], [5.55, 2.57, 6.35], [2.94, 4.63, 2.61], [1.43, 3.18, 8.62], [3.99, 9.9, 5.44], [11.1, 10.1, 0.14], [10.24, 11.27, 9.12], [6.82, 5.75, 6.9], [0.52, 3.81, 6.33], [2.02, 5.56, 7.63], [6.01, 2.52, 10.69], [8.36, 5.74, 9.14], [4.24, 0.82, 10.24], [3.32, 7.31, 3.27], [3.69, 0.88, 7.11], [3.03, 9.88, 10.15], [9.65, 6.33, 2.62], [1.82, 5.87, 4.62], [7.67, 8.65, 1.74], [10.07, 2.3, 7.71], [9.45, 1.94, 2.73], [5.76, 5.84, 9.29], [7.24, 7.94, 8.94], [9.69, 8.77, 9.47], [6.95, 6.79, 0.06], [5.12, 7.78, 1.59], [10.94, 2.15, 10.22], [2.43, 7.8, 8.78], [9.78, 5.83, 0.21], [0.01, 10.67, 2.75], [6.07, 10.53, 0.86], [5.36, 10.25, 7.72], [8.65, 11.05, 1.43], [9.9, 2.7, 5.14], [1.58, 7.73, 6.23]], "P": [[4.49, 2.3, 10.3], [2.3, 9.35, 8.98], [0.93, 7.1, 4.96], [10.67, 5.97, 1.49]], "Si": [[8.34, 5.76, 3.4], [8.79, 2.67, 3.98], [7.32, 10.26, 1.9], [1.79, 4.01, 7.28], [6.93, 10.75, 7.94], [4.03, 10.62, 6.83], [4.21, 2.39, 7.22], [6.53, 1.39, 5.78], [8.61, 8.45, 8.29], [10.74, 9.93, 9.88], [5.45, 10.04, 4.38], [3.89, 8.52, 2.35], [7.41, 2.87, 9.95], [6.22, 7.24, 10.0], [9.44, 6.28, 6.11], [9.9, 1.51, 9.12], [3.23, 5.76, 3.69], [10.3, 3.38, 6.51], [0.42, 3.53, 9.83], [6.98, 5.23, 8.39], [2.6, 7.02, 7.35], [6.68, 7.41, 1.53], [9.25, 5.0, 10.25]], "Zr": [[1.89, 3.5, 1.3], [0.71, 9.07, 1.89], [5.21, 10.31, 10.47], [5.62, 6.79, 5.64], [10.45, 0.65, 1.63]]}}, "density": {"method": "The volume that VASP's r²SCAN+rVV10 gave after the learned potential's quench.", "known_error": "It was 4% from the measured density (root mean square) in 45 oxide glasses and dense films.", "g_per_cm3": 2.61}, "thermal_conductivity": {"method": "Calculated by the harmonic theory of Allen and Feldman, in r²SCAN+rVV10 without spin, by our plane-wave PAW DFT code. That relaxed the cell's atoms again at its volume, to 0.003 eV/Å, and found its force constants by perturbation theory, at 500 eV and Γ. They were interpolated to 4×4×4 wavevectors, with the long-ranged forces of the Born charges. A mode's diffusivity sums its couplings to the others by the heat flux, and we gave that sum's delta function a Gaussian's standard deviation of 1.5 meV, which is four spacings of the lower half of the modes. The modes have Bose–Einstein statistics, and the structure is frozen at every temperature. Anharmonicity, the long free paths of sound waves, any electrons' heat and a film's interfaces are left out.", "known_error": "It usually reads low, and it failed its check on films. For about 55 bulk oxide glasses at room temperature, it gave a median 0.8 of the measured value, and 0.65 to 1.1 for eight in ten. About a quarter of those were measured as diffusivities, which we multiplied by our own heat capacities. For 19 oxide and nitride films the median was 0.8 too, but that range was 0.5 to 1.6, and it predicted the changes between one laboratory's films no better than assuming none. In–Zn and In–Ga–Zn oxides read 0.45 to 0.75, and no oxide of Hf or Zr could be checked. Other temperatures are nearly unchecked, and the cold values can be much lower still, as Si₃N₄'s was at 100 K.", "at_300_k_w_per_m_k": 0.795, "along_x_y_and_z_at_300_k_w_per_m_k": [0.848, 0.815, 0.721], "by_temperature_w_per_m_k": {"100 K": 0.425, "150 K": 0.57, "200 K": 0.669, "250 K": 0.74, "300 K": 0.795, "400 K": 0.872, "500 K": 0.921, "600 K": 0.954}}, "dielectric_response": {"method": "Perturbation theory in r²SCAN+rVV10 by our DFT code, on a shifted 2×2×2 mesh, with the ions' part from the harmonic modes at Γ. One soft mode can dominate that part in a cell.", "known_error": "These weren't themselves checked against measurements. In 356 oxide cells both constants were a median 2% above those of a method in VASP, whose static constant erred by about 25% against measured oxides. That one was 1.6 to 1.8 times too high for five of nine films with much La or Zr, and only 0.4 to 0.6 of the four highest measured constants, those of Nb₂O₅, SrTa₂O₆, LaLuO₃ and a bismuth borate.", "electronic_dielectric_constant": 2.41, "static_dielectric_constant": 5.48, "mean_born_charges_e": {"O": -1.74, "P": 3.8, "Si": 3.36, "Zr": 4.46}}, "run_times": ["r²SCAN+rVV10 relaxation, perturbation theory with a field and Allen–Feldman sums in our DFT code (98 atoms): 395 s on 16 vCPUs (AMD EPYC)."]}